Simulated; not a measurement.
{"formula": "GeSi", "space_group": "F-43m", "property": "a dopant's or impurity's charge states, levels and formation energy", "of": {"defect": "Gd on Si's site"}, "series": ["Guests on Si's site in GeSi (F-43m)", "Gd on Si's site in different crystals"], "results": {"r²SCAN": {"method": {"name": "r²SCAN supercell at one k-point, searched from several starting structures in PBEsol, corrected for its size, and set against HSE06's band edges, with the energies of the states that are stable or nearly so from a larger supercell of 128 atoms at four k-points, with the 4f electrons of Gd held in the core, as many as Gd³⁺ has", "program": "VASP 6.6.1 for the supercells and the alignment of the band edges, and our DFT code for the host's permittivities, gap in HSE06 and competing phases, with our own scripts for the search, the relaxations and the size correction", "known_error": "As it's run here, 23 levels of single acceptors were 0.20 eV from measured ones on average, or 48% of their mean depth, and mostly too deep. It gave no value for 1 more, which may be the harder ones. The tests of the method as it's run here weren't blind: the calculation, and our rules for which values count, were refined after results on those cases had been seen, though nothing was fitted to them. With earlier builds and no larger supercell, a blind test missed our pass mark on 15 acceptors, whose depths were 0.20 eV from measured ones on average (75% of the mean depth), and mostly too large. Any level at which the 4f shell of Gd gains or loses an electron is missing, and so is any charge that needs one. Formation energies were checked only for 8 interstitial 3d metals in Si, and were 0.43 eV (16%) from measured ones on average, and mostly too low.", "formation_energies": "They are VASP's, all raised by 0.01 eV, which is our DFT code's difference from it on single points at a charge of −1, each with its own elements. That is because VASP's PAW files here are lighter."}, "values": {"host_band_gap_in_HSE06_eV": 1.09, "stable_charges": [1, 0, -1], "transition_levels": [{"charges": "+1/0", "above_valence_band_eV": 0.38, "below_conduction_band_eV": 0.72}, {"charges": "0/-1", "above_valence_band_eV": 0.5, "below_conduction_band_eV": 0.59}], "formation_energy_with_fermi_level_at_valence_band_top_eV": {"+1": 1.48, "0": 1.86, "-1": 2.36}, "formation_energy_with_fermi_level_in_mid_gap_eV": 1.81, "growth_for_these_energies": {"chemical_potentials_from_elements_at_0_K_eV": {"Gd": 0.0, "Si": 0.0}}, "unpaired_electrons_outside_4f_shells": {"+1": 0, "0": 1, "-1": 0}}, "bader_charges": {"method": "Bader's partition of r²SCAN's density in our DFT code, on VASP's structures and spins, in units of e. They are usually much smaller than formal charges.", "by_the_cell's_charge": {"+1": {"guest": 1.47, "atom_that_it_replaces": 0.35, "nearest_neighbours": [{"element": "Ge", "count": 4, "mean_charge": -0.57, "in_the_perfect_crystal": -0.35}]}, "0": {"guest": 1.5, "atom_that_it_replaces": 0.35, "nearest_neighbours": [{"element": "Ge", "count": 4, "mean_charge": -0.53, "in_the_perfect_crystal": -0.35}, {"element": "Si", "count": 2, "mean_charge": 0.13, "in_the_perfect_crystal": 0.35}]}, "−1": {"guest": 1.53, "atom_that_it_replaces": 0.35, "nearest_neighbours": [{"element": "Ge", "count": 4, "mean_charge": -0.48, "in_the_perfect_crystal": -0.35}, {"element": "Si", "count": 2, "mean_charge": 0.02, "in_the_perfect_crystal": 0.35}]}}}, "second_code": {"method": "Our DFT code repeated the stable states in r²SCAN as single points on VASP's structures and spins, with its own PAW files and its own energies of the elements. It then searched each for a lower electronic state, with the spin free and the atoms held. The structures, the band edges, any change in a larger supercell and any hydrogen-like estimate are taken from the first calculation, so those aren't checked.", "levels_above_valence_band": {"(+1/0)": {"VASP_eV": 0.38, "dft_eV": 0.38, "difference_as_percent_of_the_gap": 0.4}, "(0/−1)": {"VASP_eV": 0.5, "dft_eV": 0.51, "difference_as_percent_of_the_gap": 0.5}}, "formation_energy_from_the_elements_in_mid_gap": {"VASP_eV": 1.8, "dft_eV": 1.81, "difference_as_percent": 0.6}, "search_by_charge": {"+1": "It found no state more than 0.05 eV lower.", "0": "It found no state more than 0.05 eV lower.", "−1": "It found no state more than 0.05 eV lower."}}, "g0w0": {"method": "Our DFT code ran G₀W₀ from r²SCAN, without spin–orbit coupling, on the host's own cell, with a k-mesh of 4×4×4, and on the defect's closed shells, with the supercell's 54 sites and one k-point. A closed shell's quasiparticle gives the level with the atoms held, and our own code corrects that for the cell's size, taking its charge as a point. VASP's energy of the relaxation that follows is added where an electron leaves, and subtracted where one arrives. A level that takes several electrons at once is the mean of its steps. These levels weren't converged in the cell's size or checked against measurements, and a d or f level can depend strongly on the functional from which G₀W₀ starts.", "host's_gap_eV": 1.18, "levels": {"(+1/0)": {"r²SCAN's_level_as_percent_of_HSE06's_gap": 34, "G₀W₀'s_level_above_its_valence_band_eV": 0.42, "as_percent_of_its_gap": 36, "steps": [{"from_charge": 1, "to_charge": 0, "G₀W₀'s_level_with_the_atoms_held_eV": 0.97, "r²SCAN's_relaxation_energy_eV": 0.2, "change_in_a_larger_supercell_eV": -0.35}]}, "(0/−1)": {"r²SCAN's_level_as_percent_of_HSE06's_gap": 46, "G₀W₀'s_level_above_its_valence_band_eV": 0.5, "as_percent_of_its_gap": 42, "steps": [{"from_charge": -1, "to_charge": 0, "G₀W₀'s_level_with_the_atoms_held_eV": 0.42, "r²SCAN's_relaxation_energy_eV": 0.27, "change_in_a_larger_supercell_eV": -0.19}]}}}}, "HSE06": {"method": {"name": "HSE06 supercell at one k-point, with the atoms relaxed from where r²SCAN left them after a search in PBEsol, and corrected for its size, with r²SCAN's changes of energy in a larger supercell of 128 atoms at four k-points, with the 4f electrons of Gd held in the core, as many as Gd³⁺ has", "program": "Our DFT code, after the semilocal runs in VASP 6.6.1, with our own scripts for the search, the relaxations and the size correction", "known_error": "As it's run here, 22 levels of single acceptors were 0.12 eV from measured ones on average, or 29% of their mean depth. It gave no value for 2 more, which may be the harder ones. The tests of the method as it's run here weren't blind: the calculation, and our rules for which values count, were refined after results on those cases had been seen, though nothing was fitted to them. Any level at which the 4f shell of Gd gains or loses an electron is missing, and so is any charge that needs one."}, "values": {"host_band_gap_eV": 1.09, "stable_charges": [1, 0, -1], "transition_levels": [{"charges": "+1/0", "above_valence_band_eV": 0.34, "below_conduction_band_eV": 0.75}, {"charges": "0/-1", "above_valence_band_eV": 0.42, "below_conduction_band_eV": 0.68}], "capture_of_a_carrier": {"check_of_the_relaxation_energy": {"method": "r²SCAN in VASP, on its own structures, corrected for each cell's size", "in_the_first_supercell_at_one_k_point_eV": 0.25, "in_128_atoms_with_four_k_points_eV": 0.22}, "charge_before": 0, "captures": "electron", "zero_phonon_line_eV": 0.68, "relaxation_energy_eV": 0.31, "mean_phonon_energy_meV": 18, "huang_rhys_factor": 17.1, "classical_barrier_to_nonradiative_capture_eV": 0.11, "emission_peak_if_radiative_eV": 0.37, "emission_width_at_300_K_eV": 0.3}}}, "DD-RSH-CAM": {"method": {"name": "DD-RSH-CAM supercell at one k-point, with the atoms relaxed from where r²SCAN left them after a search in PBEsol, and corrected for its size, with r²SCAN's changes of energy in a larger supercell of 128 atoms at four k-points, with the 4f electrons of Gd held in the core, as many as Gd³⁺ has", "program": "Our DFT code, after the semilocal runs in VASP 6.6.1, with our own scripts for the search, the relaxations and the size correction", "known_error": "As it's run here, 20 levels of single acceptors were 0.53 eV from measured ones on average, or 122% of their mean depth, and mostly too deep. We count that as a miss. It gave no value for 4 more, which may be the harder ones. The tests of the method as it's run here weren't blind: the calculation, and our rules for which values count, were refined after results on those cases had been seen, though nothing was fitted to them. Any level at which the 4f shell of Gd gains or loses an electron is missing, and so is any charge that needs one."}, "values": {"host_band_gap_eV": 1.01, "stable_charges": [1, 0, -1], "transition_levels": [{"charges": "+1/0", "above_valence_band_eV": 0.31, "below_conduction_band_eV": 0.7}, {"charges": "0/-1", "above_valence_band_eV": 0.39, "below_conduction_band_eV": 0.62}], "capture_of_a_carrier": {"check_of_the_relaxation_energy": {"method": "r²SCAN in VASP, on its own structures, corrected for each cell's size", "in_the_first_supercell_at_one_k_point_eV": 0.25, "in_128_atoms_with_four_k_points_eV": 0.22}, "charge_before": 0, "captures": "electron", "zero_phonon_line_eV": 0.62, "relaxation_energy_eV": 0.31, "mean_phonon_energy_meV": 17, "huang_rhys_factor": 17.6, "classical_barrier_to_nonradiative_capture_eV": 0.08, "emission_peak_if_radiative_eV": 0.31, "emission_width_at_300_K_eV": 0.3}}}}, "formation_energy_from_the_elements_in_mid_gap": {"about": "The guest comes from its element at 0 K, and any atom that it replaces returns to its own, so no compound limits their chemical potentials. The Fermi level is in the middle of HSE06's gap, and each method has its own lowest charge there. The elements have r²SCAN's structures and magnetic orders in each method, but for weak moments and moves worth under 0.05 eV, and any change that r²SCAN found in a larger supercell is added in each. Unless it's noted otherwise, the r²SCAN and rev-vdW-DF2 values are VASP's, shifted by our DFT code's difference from it on single points in r²SCAN. The HSE06 value comes from the same code and supercells as its levels, with no dispersion forces. The rev-vdW-DF2 value comes from single points in VASP on r²SCAN's structures and spins, at each charge within 0.5 eV of the lowest in r²SCAN. HSE06's and rev-vdW-DF2's formation energies haven't been checked against measurements. The 4f electrons of Gd are held in the core, in the metal too, which may move all these values alike by some tenths of an eV.", "r²SCAN": {"program": "VASP, shifted towards our DFT code", "charge": -1, "energy_eV": 1.81}, "HSE06": {"program": "our DFT code", "charge": -1, "energy_eV": 1.88, "by_charge_with_fermi_level_at_valence_band_top_eV": {"+1": 1.67, "0": 2.02, "−1": 2.43}}, "rev-vdW-DF2": {"program": "VASP, shifted towards our DFT code", "charge": -1, "energy_eV": 1.5}, "agreement": {"on_the_sign": "they agree", "spread_eV": 0.38, "spread_as_percent_of_the_mean_size": 22}}, "explaining_quantities": {"about": "These are for the first supercell, and the charges that came out stable, except those whose energy is only an estimate. Each functional relaxes from the last one's structure, and stops once it's predicted to gain under 8 meV more (16 in r²SCAN, after its first step), so distances may be a few hundredths of an Å off its own minimum, or still the last one's. One k-point can split bonds that should be equal, by as much as 6% for a soft centre in a narrow gap, and so a splitting of that size doesn't show a real distortion. A guest's move off its site may be false too. Orbitals are Kohn–Sham ones at the supercell's one k-point, which misses the band edges, and count from that functional's own valence-band top with no correction for the cell's charge, so they aren't transition levels. The nearest atoms needn't all be bonded.", "host_band_edges_on_r²SCAN's_structure_with_the_mean_potentials_aligned": {"r²SCAN": {"valence_band_top_eV": 0.0, "conduction_band_bottom_eV": 0.78}, "HSE06": {"valence_band_top_eV": -0.21, "conduction_band_bottom_eV": 0.89}}, "host_static_permittivity_in_r²SCAN_principal_values": [13.0, 13.0, 13.0], "r²SCAN": {"moments_and_shares": "within VASP's atomic spheres", "nearest_atoms_of_the_replaced_atom_Å": {"Ge": [2.4, 2.4, 2.41, 2.4]}, "by_charge": {"+1": {"nearest_atoms_Å": {"Ge": [2.7, 2.7, 2.88, 2.88], "Si": [3.34, 3.35, 3.35, 3.35]}, "guest_off_its_site_Å": 1.06, "largest_move_of_a_host_atom_Å": 0.73, "the_cell's_moment_μB": 0, "highest_filled_orbital": {"eV": -0.36, "percent_on_the_guest": 2}, "lowest_empty_orbital": {"eV": 0.84, "percent_on_the_guest": 19}}, "0": {"nearest_atoms_Å": {"Ge": [2.71, 2.81, 2.86, 2.87], "Si": [3.22, 3.22]}, "guest_off_its_site_Å": 1.05, "largest_move_of_a_host_atom_Å": 1.21, "the_cell's_moment_μB": 1, "moment_on_the_guest_μB": 0.08, "highest_filled_orbital": {"eV": 0.27, "percent_on_the_guest": 14}, "lowest_empty_orbital": {"eV": 0.64, "percent_on_the_guest": 15}}, "-1": {"nearest_atoms_Å": {"Ge": [2.73, 2.84, 2.85, 2.91], "Si": [3.14, 3.15, 3.38]}, "guest_off_its_site_Å": 1.06, "largest_move_of_a_host_atom_Å": 1.5, "the_cell's_moment_μB": 0, "highest_filled_orbital": {"eV": 0.11, "percent_on_the_guest": 11}, "lowest_empty_orbital": {"eV": 1.12, "percent_on_the_guest": 28}}}}, "HSE06": {"moments_and_shares": "Hirshfeld's and Voronoi's, in our DFT code", "nearest_atoms_of_the_replaced_atom_Å": {"Ge": [2.4, 2.4, 2.41, 2.4]}, "by_charge": {"+1": {"nearest_atoms_Å": {"Ge": [2.71, 2.72, 2.91, 2.91], "Si": [3.34, 3.34, 3.34, 3.34]}, "guest_off_its_site_Å": 1.09, "largest_move_of_a_host_atom_Å": 0.74, "the_cell's_moment_μB": 0, "highest_filled_orbital": {"eV": -0.43, "percent_on_the_guest": 4}, "lowest_empty_orbital": {"eV": 1.19, "percent_on_the_guest": 7}}, "0": {"nearest_atoms_Å": {"Ge": [2.72, 2.8, 2.88, 2.89], "Si": [3.22, 3.22]}, "guest_off_its_site_Å": 1.06, "largest_move_of_a_host_atom_Å": 1.21, "the_cell's_moment_μB": 1, "moment_on_the_guest_μB": 0.07, "highest_filled_orbital": {"eV": 0.32, "percent_on_the_guest": 6}, "lowest_empty_orbital": {"eV": 0.95, "percent_on_the_guest": 6}}, "-1": {"nearest_atoms_Å": {"Ge": [2.76, 2.86, 2.88, 2.89], "Si": [3.12, 3.14, 3.37]}, "guest_off_its_site_Å": 1.08, "largest_move_of_a_host_atom_Å": 1.51, "the_cell's_moment_μB": 0, "highest_filled_orbital": {"eV": 0.13, "percent_on_the_guest": 5}, "lowest_empty_orbital": {"eV": 1.47, "percent_on_the_guest": 14}}}}, "DD-RSH-CAM": {"moments_and_shares": "Hirshfeld's and Voronoi's, in our DFT code", "nearest_atoms_of_the_replaced_atom_Å": {"Ge": [2.4, 2.4, 2.41, 2.4]}, "by_charge": {"+1": {"nearest_atoms_Å": {"Ge": [2.73, 2.73, 2.92, 2.92], "Si": [3.32, 3.32, 3.32, 3.32]}, "guest_off_its_site_Å": 1.12, "largest_move_of_a_host_atom_Å": 0.76, "the_cell's_moment_μB": 0, "highest_filled_orbital": {"eV": -0.4, "percent_on_the_guest": 1}, "lowest_empty_orbital": {"eV": 1.17, "percent_on_the_guest": 6}}, "0": {"nearest_atoms_Å": {"Ge": [2.74, 2.81, 2.9, 2.9], "Si": [3.19, 3.2]}, "guest_off_its_site_Å": 1.1, "largest_move_of_a_host_atom_Å": 1.23, "the_cell's_moment_μB": 1, "moment_on_the_guest_μB": 0.07, "highest_filled_orbital": {"eV": 0.32, "percent_on_the_guest": 6}, "lowest_empty_orbital": {"eV": 0.93, "percent_on_the_guest": 6}}, "-1": {"nearest_atoms_Å": {"Ge": [2.77, 2.87, 2.89, 2.89], "Si": [3.1, 3.12, 3.36]}, "guest_off_its_site_Å": 1.11, "largest_move_of_a_host_atom_Å": 1.53, "the_cell's_moment_μB": 0, "highest_filled_orbital": {"eV": 0.11, "percent_on_the_guest": 5}, "lowest_empty_orbital": {"eV": 1.38, "percent_on_the_guest": 14}}}}}, "structure": {"host": {"relaxed_in": "r²SCAN", "relaxed_by": "our DFT code", "cell": {"a": 5.547}, "sites": [["Ge", "4a", 0, 0, 0], ["Si", "4c", 0.25, 0.25, 0.25]], "starting_structure": "a calculated one from the Materials Project"}, "defect_in_r²SCAN": {"supercell_vectors_Å": [[-8.32, 0.0, 8.32], [0.0, 8.32, 8.32], [-8.32, 8.32, 0.0]], "the_16_nearest_atoms_from_the_guest_by_charge_Å": {"+1": [["Ge", -1.87, 0.53, 1.87], ["Ge", 1.87, 0.54, -1.87], ["Ge", 1.23, -2.29, 1.23], ["Ge", -1.25, -2.28, -1.23], ["Si", 2.87, 1.72, -0.03], ["Si", 0.02, 1.71, -2.88], ["Si", -0.04, 1.71, 2.88], ["Si", -2.88, 1.71, 0.03], ["Ge", 1.33, 3.0, 1.34], ["Ge", -1.35, 3.0, -1.34], ["Si", 2.73, -1.13, 2.74], ["Si", -2.75, -1.13, -2.74], ["Si", 2.88, -1.26, -2.88], ["Si", -2.91, -1.25, 2.9], ["Ge", 4.16, 0.27, 1.4], ["Ge", 1.39, 0.27, 4.17]], "0": [["Ge", -1.88, 0.42, 1.9], ["Ge", 1.86, 1.03, -1.84], ["Ge", -1.48, -2.23, -1.01], ["Ge", 1.03, -2.22, 1.49], ["Si", -0.29, 1.87, -2.6], ["Si", 2.61, 1.87, 0.3], ["Si", -3.08, 1.78, 0.32], ["Si", -0.31, 1.78, 3.1], ["Ge", -1.65, 3.14, -1.07], ["Si", 2.5, -1.15, -2.49], ["Ge", 1.08, 3.14, 1.67], ["Si", -3.0, -1.03, -2.47], ["Si", 2.48, -1.03, 3.01], ["Ge", -1.66, 0.38, -3.89], ["Ge", 3.91, 0.38, 1.68], ["Si", -0.3, -3.74, -2.45]], "-1": [["Ge", -1.87, 0.5, 1.93], ["Ge", -1.67, -2.14, -0.83], ["Ge", 0.87, -2.12, 1.69], ["Ge", 1.82, 1.41, -1.78], ["Si", -0.48, 2.02, -2.36], ["Si", 2.37, 2.01, 0.53], ["Si", 2.31, -0.92, -2.28], ["Si", -3.23, 1.91, 0.54], ["Si", -0.5, 1.92, 3.28], ["Ge", -1.86, 3.31, -0.86], ["Ge", 0.9, 3.31, 1.91], ["Si", -3.17, -0.9, -2.27], ["Si", 2.31, -0.9, 3.21], ["Ge", -1.83, 0.52, -3.68], ["Ge", 3.72, 0.53, 1.88], ["Si", -0.47, -3.61, -2.28]]}}}, "notes": {"on all the methods": ["Charges from +1 to −1 were calculated, in a supercell of 54 atoms whose images lie 11.8 Å apart. There, at one mean-value k-point, away from Γ, VASP relaxed 49 defect structures with PBEsol, and then, with r²SCAN, the best at each charge that the defect held. A relaxation stops, often at its first step in the second functional, once it is predicted to gain under 4 meV more in the first or 8 meV in the second (16 after its first step), and that gain is counted. One that runs out of steps may have up to 50 meV left. The size correction (after Kumagai and Oba) uses a static permittivity of 13.0. Of the structures in PBEsol, 36 began from random distortions, at charges of +1, 0 and −1. Where PBEsol left other forms near the best there, the lowest few were relaxed in r²SCAN too. Last, three in PBEsol began from the best structure of a nearby charge. That stage found no clearly lower state that is counted. Since the first supercell's size can decide between close structures, five more of them, at charges of 0 and −1, were relaxed in r²SCAN in a larger one too. No clearly lower state came of that.", "The 4f electrons of Gd are held in the core, so any band edge, level or trapping that they would bring is left out.", "This Gd has no valence electron left to give once the defect's charge is −1, so at +1 the further holes are on the host's atoms.", "At a charge of +1 and 0 the larger supercell changed the energy by far more than is usual, so the two cells may have relaxed to different structures, and the energies and levels there are less sure.", "Only the nearest neighbours are listed, so longer bonds may be left out.", "Every value leaves out spin–orbit coupling, which in r²SCAN narrows the host's gap by 0.06 eV (7%).", "The host was relaxed with its symmetry kept. On a coarser k-mesh that both codes took, VASP's gap with the supercell's PAW files differs from our DFT code's in HSE06 by +0.009 eV (+0.9%), and in DD-RSH-CAM by +0.058 eV (+5.8%). The conduction-band bottom is set by our DFT code's gap, so depths below it from VASP's cells would change by as much against VASP's own.", "DD-RSH-CAM's share of exact exchange comes from the electronic permittivity in r²SCAN, and wasn't made self-consistent. Fitted to the screening in the random-phase approximation on r²SCAN's bands, its inverse range is 1.22 Å⁻¹.", "The search can still miss a lower structure. In 91 settled defects of a random sample, twelve further random starting structures at each charge that they held lowered the least energy at some Fermi level by over 0.1 eV in 11, in r²SCAN's first supercell. The median of those falls was 0.4 eV (17% of the gap), and the largest 1.9 eV. Counting unstable charges too, 27 of 424 states fell by over 0.1 eV. This record's values include no such further random structures.", "To scale any error here, 0.1 eV is 9.1% of this crystal's gap in HSE06. The tests and other runs of ours that the methods' notes cite mostly used earlier builds of the programs."], "on r²SCAN": ["Aligned by the mean electrostatic potential, HSE06's valence-band top lies 0.21 eV below r²SCAN's, and its conduction-band bottom 0.11 eV above r²SCAN's, whose gap is 0.78 eV with the supercell's settings. Unless it is said below, a deep level stays put while those edges move, so its depth changes by that edge's shift.", "With r²SCAN, VASP also relaxed the states that are stable or nearly so in a larger supercell, of 128 atoms whose images lie 15.7 Å apart, and corrected them likewise. That changed their energies by +0.96 eV at +1, +0.62 eV at 0 and +0.42 eV at −1. In that cell they and the perfect crystal were last relaxed with four k-points in place of one, which by itself changed their energies by up to 0.43 eV. The results include those changes, while the structures and the relaxation that follows a capture are the first cell's. Any other charge takes the change of the nearest one that was repeated. Counting from the valence-band top, the first cell alone gave (+1/−1) at 0.71 eV. A still larger cell might move (+1/0), (0/−1) and the formation energy by up to as much again, either way.", "At a charge of −1, it has 4 Ge at 2.73 to 2.91 Å and 2 Si at 3.15 Å, where Si had 4 Ge at 2.40 Å, and lies 1.1 Å off the site, and one Ge atom has moved 1.5 Å away from the defect's site, and two Ge have formed a bond of 2.84 Å. At a charge of 0, with one unpaired electron and 52% of the atoms' spin on two Ge and one Gd, it has 4 Ge at 2.71 to 2.87 Å and 2 Si at 3.22 Å, where Si had 4 Ge at 2.40 Å, and lies 1.0 Å off the site, and one Ge atom has moved 1.2 Å away from the defect's site, and two Ge have formed a bond of 2.85 Å. At a charge of +1, it has 4 Ge at 2.70 to 2.88 Å, where Si had 4 Ge at 2.40 Å, and lies 1.1 Å off the site, and 2 Ge atoms have moved 0.7 Å away from the defect's site.", "At a charge of 0 the defect can capture an electron from the conduction-band bottom, which frees 0.59 eV. The atoms then move, by 5.2 amu^½ Å in mass-weighted distance, and give 0.25 eV to phonons, so the emission peaks at 0.35 eV. By the forces that set off that motion, the phonons' mean energy is 18 meV, and so the Huang–Rhys factor is 14. That makes the band 0.16 eV wide at half its height in the cold, and 0.27 eV at 300 K. The two states' parabolas cross 0.12 eV up, which is the classical barrier to capture without light. Any error in HSE06's gap passes into these energies. Stiff modes rule the phonons' mean energy, so the Huang–Rhys factor is a lower bound. This isn't the light of a transition within Gd's own d or f shells, which wasn't calculated. In our tests of an earlier version of this method in GaN, emission peaks were 0.15 to 0.9 eV too low, or 4 to 26% of its gap.", "The supercell's shape and volume were held, and the strain around this Gd reaches its images, so the formation energies may be too high or too low.", "The charge 0 is stable by only 0.06 eV, which is within this method's error, so it may not be stable at all.", "The formation energies count from the elements at 0 K, and not from a real growth, since a compound that limits that is held out so that predictions can be checked on it. So they don't tell how readily the defect forms, and may be below zero."], "on HSE06": ["Our DFT code then relaxed the perfect cell and three of the defect's structures in HSE06, on the same lattice. The perfect cell's atoms hardly moved. The valence-band top is the perfect cell's highest level, moved by HSE06's step from its k-point to the true top, and the gap of 1.1 eV is HSE06's by our DFT code.", "At each structure's end our DFT code searched for a lower electronic state, with the net spin free. The atoms were held in that search, so it can miss a state that is lower only once they have moved. For the states that count it found none more than 0.03 eV lower.", "With r²SCAN, VASP also relaxed the states that are stable or nearly so in a larger supercell, of 128 atoms whose images lie 15.7 Å apart, and corrected them likewise. That changed their energies by +0.96 eV at +1, +0.62 eV at 0 and +0.42 eV at −1. In that cell they and the perfect crystal were last relaxed with four k-points in place of one, which by itself changed their energies by up to 0.43 eV. HSE06 wasn't run in that cell, and its energies at those charges are given the same changes. A still larger cell might move a level by up to as much again, either way. Any other charge takes the change of the nearest one that was repeated.", "As the Fermi level rises through the gap, the defect's charge goes from +1 to 0, then −1. (+1/0) lies 0.34 eV above the valence-band top and 0.75 eV below the conduction-band bottom. (0/−1) lies 0.42 eV above the valence-band top and 0.68 eV below the conduction-band bottom.", "Counting from the valence-band top, the study from r²SCAN's energies, in the same gap, has (+1/0) at 0.38 eV; (0/−1) at 0.50 eV.", "At a charge of −1, it has 4 Ge at 2.76 to 2.89 Å and 3 Si at 3.12 to 3.37 Å, where Si had 4 Ge at 2.40 Å, and lies 1.1 Å off the site, and one Ge atom has moved 1.5 Å away from the defect's site, and two Ge have formed a bond of 2.85 Å. At a charge of 0, with one unpaired electron and 31% of the atoms' spin on two Ge, it has 4 Ge at 2.72 to 2.89 Å and 2 Si at 3.22 Å, where Si had 4 Ge at 2.40 Å, and lies 1.1 Å off the site, and one Ge atom has moved 1.2 Å away from the defect's site, and two Ge have formed a bond of 2.87 Å. At a charge of +1, it has 4 Ge at 2.71 to 2.91 Å, where Si had 4 Ge at 2.40 Å, and lies 1.1 Å off the site, and 2 Ge atoms have moved 0.7 Å away from the defect's site.", "The defect's own relaxation in HSE06 gained 0.01 eV at +1, 0.01 eV at 0 and 0.01 eV at −1.", "At a charge of 0 the defect can capture an electron from the conduction-band bottom, which frees 0.68 eV. The atoms then move, by 5.4 amu^½ Å in mass-weighted distance, and give 0.31 eV to phonons, so the emission peaks at 0.37 eV. By the forces that set off that motion, the phonons' mean energy is 18 meV, and so the Huang–Rhys factor is 17. That makes the band 0.17 eV wide at half its height in the cold, and 0.30 eV at 300 K. The two states' parabolas cross 0.11 eV up, which is the classical barrier to capture without light. Any error in HSE06's gap passes into these energies. Stiff modes rule the phonons' mean energy, so the Huang–Rhys factor is a lower bound. This isn't the light of a transition within Gd's own d or f shells, which wasn't calculated. This hybrid's light, as it's calculated here, wasn't checked against measurement.", "The charge 0 is stable by only 0.04 eV, which is within this method's error, so it may not be stable at all."], "on DD-RSH-CAM": ["Our DFT code then relaxed the perfect cell and three of the defect's structures in DD-RSH-CAM, on the same lattice. The perfect cell's atoms hardly moved. The valence-band top is the perfect cell's highest level, moved by DD-RSH-CAM's step from its k-point to the true top, and the gap of 1.0 eV is DD-RSH-CAM's by our DFT code. DD-RSH-CAM's share of exact exchange falls from 100% at short range to 8% at long range, which is the inverse of the crystal's electronic permittivity, and is half way between at 0.4 Å.", "At each structure's end our DFT code searched for a lower electronic state, with the net spin free. The atoms were held in that search, so it can miss a state that is lower only once they have moved. For the states that count it found none more than 0.03 eV lower.", "With r²SCAN, VASP also relaxed the states that are stable or nearly so in a larger supercell, of 128 atoms whose images lie 15.7 Å apart, and corrected them likewise. That changed their energies by +0.96 eV at +1, +0.62 eV at 0 and +0.42 eV at −1. In that cell they and the perfect crystal were last relaxed with four k-points in place of one, which by itself changed their energies by up to 0.43 eV. DD-RSH-CAM wasn't run in that cell, and its energies at those charges are given the same changes. A still larger cell might move a level by up to as much again, either way. Any other charge takes the change of the nearest one that was repeated.", "As the Fermi level rises through the gap, the defect's charge goes from +1 to 0, then −1. (+1/0) lies 0.31 eV above the valence-band top and 0.70 eV below the conduction-band bottom. (0/−1) lies 0.39 eV above the valence-band top and 0.62 eV below the conduction-band bottom.", "Counting from the valence-band top, the study from r²SCAN's energies, in HSE06's gap of 1.1 eV, has (+1/0) at 0.38 eV; (0/−1) at 0.50 eV. That puts (+1/0) 0.72 eV and (0/−1) 0.59 eV below HSE06's conduction-band bottom.", "At a charge of −1, it has 4 Ge at 2.77 to 2.89 Å and 3 Si at 3.10 to 3.36 Å, where Si had 4 Ge at 2.40 Å, and lies 1.1 Å off the site, and one Ge atom has moved 1.5 Å away from the defect's site, and two Ge have formed a bond of 2.83 Å. At a charge of 0, with one unpaired electron, it has 4 Ge at 2.74 to 2.90 Å and 2 Si at 3.19 Å, where Si had 4 Ge at 2.40 Å, and lies 1.1 Å off the site, and one Ge atom has moved 1.2 Å away from the defect's site, and two Ge have formed a bond of 2.85 Å. At a charge of +1, it has 4 Ge at 2.73 to 2.92 Å and 4 Si at 3.32 Å, where Si had 4 Ge at 2.40 Å, and lies 1.1 Å off the site, and 2 Ge atoms have moved 0.7 to 0.8 Å away from the defect's site.", "The defect's own relaxation in DD-RSH-CAM gained 0.03 eV at +1, 0.03 eV at 0 and 0.02 eV at −1.", "At a charge of 0 the defect can capture an electron from the conduction-band bottom, which frees 0.62 eV. The atoms then move, by 5.5 amu^½ Å in mass-weighted distance, and give 0.31 eV to phonons, so the emission peaks at 0.31 eV. By the forces that set off that motion, the phonons' mean energy is 17 meV, and so the Huang–Rhys factor is 18. That makes the band 0.17 eV wide at half its height in the cold, and 0.30 eV at 300 K. The two states' parabolas cross 0.08 eV up, which is the classical barrier to capture without light. Any error in DD-RSH-CAM's gap passes into these energies. Stiff modes rule the phonons' mean energy, so the Huang–Rhys factor is a lower bound. This isn't the light of a transition within Gd's own d or f shells, which wasn't calculated. This hybrid's light, as it's calculated here, wasn't checked against measurement.", "The charge 0 is stable by only 0.04 eV, which is within this method's error, so it may not be stable at all."]}, "run_times": ["HSE06 single point, with a search for lower states, in our DFT code (54 atoms): 322 s on 8 vCPUs (AMD EPYC).", "HSE06 relaxation, with a search for lower states, in our DFT code (54 atoms): 127 s on 8 vCPUs (AMD EPYC).", "HSE06 band edges of the host in our DFT code (2 atoms): 5 s on 16 vCPUs (AMD EPYC).", "HSE06 relaxation, with a search for lower states, in our DFT code, 3 runs (54 atoms): 15 to 16 s each on one H200.", "DD-RSH-CAM single point, with a search for lower states, in our DFT code (54 atoms): 313 s on 8 vCPUs (AMD EPYC).", "DD-RSH-CAM relaxation, with a search for lower states, in our DFT code (54 atoms): 155 s on 8 vCPUs (AMD EPYC).", "DD-RSH-CAM band edges of the host in our DFT code (2 atoms): 14 s on 16 vCPUs (AMD EPYC).", "DD-RSH-CAM relaxation, with a search for lower states, in our DFT code, 3 runs (54 atoms): 20 to 41 s each on one H200.", "HSE06 single point, with a search for lower states, in our DFT code (54 atoms): 15 s on one H200.", "DD-RSH-CAM single point, with a search for lower states, in our DFT code (54 atoms): 16 s on one H200.", "HSE06 single point of a reference in our DFT code, 2 runs (2 atoms): 9 to 19 s each on 8 vCPUs (AMD EPYC).", "r²SCAN single point, with a search for lower states, in our DFT code, 4 runs (54 atoms): 68 to 94 s each on 8 vCPUs (AMD EPYC, Intel Xeon).", "r²SCAN single point of a reference in our DFT code, 2 runs (2 atoms): 3 to 4 s each on 8 vCPUs (AMD EPYC).", "G₀W₀ of the host in our DFT code (2 atoms): 8 s on 16 vCPUs (AMD EPYC).", "G₀W₀ of a doped supercell in our DFT code, 2 runs (54 atoms): 118 to 291 s each on 16 vCPUs (Intel Xeon)."]}